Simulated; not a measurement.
{"formula": "Ca6Al3Si8N18", "space_group": "P1", "property": "relaxed structure and formation energy", "method": {"name": "r²SCAN", "program": "dft", "known_error": "On compounds other than oxides and halides in our tests, it missed measured formation enthalpies by 0.06 eV per atom and volumes by 1.6% on average. Its competing phases and elements may have used any of our builds. Put on one zero, their energies agreed within 0.13 meV per atom in nine of ten, but about one magnetic run in fifty ended in another state."}, "notes": ["The hull is built from a list of measured and predicted phases of these elements, in the same method. Most of those were relaxed by a learned potential and then loosely by DFT, which in a few left the potential's cell as it was.", "A label such as Ca1 counts that element's sites, in the structure's order.", "The formation energy is relative to fcc Ca, fcc Al, diamond Si and N₂ molecules.", "Our list of phases has no other structure of this formula, so none was compared.", "The relaxed crystal is itself among the listed phases, one from the Materials Project.", "Where the moments lie on non-metals, the gap in r²SCAN can be far narrower than a hybrid functional's.", "r²SCAN can choose the wrong magnetic order, or give one to a crystal that really has none."], "caution": "Some of these results are doubtful; see the notes after them.", "structure": {"cell": {"a": 7.537, "b": 7.527, "c": 7.605, "alpha": 81.16, "beta": 79.62, "gamma": 79.94}, "sites": [["Ca", "1a", 0, 0, 0], ["Ca", "1a", 0.0239, 0.0493, 0.4222], ["Ca", "1a", 0.3139, 0.3403, 0.3359], ["Ca", "1a", 0.3457, 0.3354, 0.7507], ["Ca", "1a", 0.5603, 0.7244, 0.7174], ["Ca", "1a", 0.6826, 0.7178, 0.1008], ["Al", "1a", 0.6532, 0.3245, 0.0482], ["Al", "1a", 0.7014, 0.3943, 0.4296], ["Al", "1a", 0.9696, 0.6712, 0.3855], ["Si", "1a", 0.0312, 0.4064, 0.085], ["Si", "1a", 0.0531, 0.7217, 0.7547], ["Si", "1a", 0.2889, 0.6688, 0.0483], ["Si", "1a", 0.3545, 0.7431, 0.4181], ["Si", "1a", 0.3869, 0.0535, 0.0838], ["Si", "1a", 0.6313, 0.0072, 0.3756], ["Si", "1a", 0.7046, 0.0661, 0.7573], ["Si", "1a", 0.9396, 0.3681, 0.7118], ["N", "1a", 0.0212, 0.4925, 0.8528], ["N", "1a", 0.1122, 0.563, 0.1859], ["N", "1a", 0.1222, 0.2461, 0.5928], ["N", "1a", 0.1276, 0.7362, 0.5222], ["N", "1a", 0.1775, 0.1993, 0.1039], ["N", "1a", 0.2117, 0.7779, 0.8592], ["N", "1a", 0.3374, 0.8291, 0.1817], ["N", "1a", 0.4539, 0.9015, 0.4809], ["N", "1a", 0.4714, 0.5275, 0.4581], ["N", "1a", 0.4852, 0.5232, 0.9946], ["N", "1a", 0.4921, 0.0422, 0.869], ["N", "1a", 0.5406, 0.1364, 0.1908], ["N", "1a", 0.6897, 0.146, 0.5263], ["N", "1a", 0.7924, 0.2317, 0.8441], ["N", "1a", 0.8112, 0.3886, 0.1865], ["N", "1a", 0.8315, 0.8774, 0.2895], ["N", "1a", 0.8405, 0.5076, 0.5455], ["N", "1a", 0.8418, 0.8579, 0.7967]], "relaxed_in": "r²SCAN", "before_relaxation": {"source": "a calculated one from the Materials Project", "space_group": "P1", "cell": {"a": 7.586, "b": 7.589, "c": 7.646, "alpha": 81.11, "beta": 79.61, "gamma": 80.14}, "sites": [["Ca", "1a", 0, 0, 0], ["Ca", "1a", 0.0244, 0.0444, 0.4323], ["Ca", "1a", 0.3125, 0.3365, 0.3381], ["Ca", "1a", 0.3401, 0.3296, 0.7545], ["Ca", "1a", 0.569, 0.7099, 0.7135], ["Ca", "1a", 0.6823, 0.7159, 0.1004], ["Al", "1a", 0.6522, 0.3225, 0.0476], ["Al", "1a", 0.7009, 0.3907, 0.4306], ["Al", "1a", 0.9695, 0.6684, 0.386], ["Si", "1a", 0.0303, 0.4031, 0.0876], ["Si", "1a", 0.0508, 0.7174, 0.7572], ["Si", "1a", 0.2885, 0.6663, 0.0477], ["Si", "1a", 0.3547, 0.7381, 0.4188], ["Si", "1a", 0.3861, 0.0504, 0.086], ["Si", "1a", 0.6341, 0.004, 0.3752], ["Si", "1a", 0.702, 0.0623, 0.758], ["Si", "1a", 0.9404, 0.3639, 0.7103], ["N", "1a", 0.0202, 0.4883, 0.8545], ["N", "1a", 0.1128, 0.5593, 0.1879], ["N", "1a", 0.1237, 0.2436, 0.5941], ["N", "1a", 0.128, 0.7322, 0.524], ["N", "1a", 0.1764, 0.1956, 0.1086], ["N", "1a", 0.2079, 0.7772, 0.8617], ["N", "1a", 0.3391, 0.8246, 0.1825], ["N", "1a", 0.4589, 0.8932, 0.4814], ["N", "1a", 0.4707, 0.5234, 0.4607], ["N", "1a", 0.4839, 0.5207, 0.9923], ["N", "1a", 0.4893, 0.0404, 0.8702], ["N", "1a", 0.5405, 0.1335, 0.1924], ["N", "1a", 0.69, 0.1426, 0.5263], ["N", "1a", 0.7914, 0.228, 0.8439], ["N", "1a", 0.809, 0.3883, 0.187], ["N", "1a", 0.8336, 0.8754, 0.2889], ["N", "1a", 0.8367, 0.5072, 0.5477], ["N", "1a", 0.8387, 0.8534, 0.7958]]}}, "values": {"formation_energy_eV_per_atom": -1.377, "energy_above_hull_meV_per_atom": 87, "cohesive_energy_eV_per_atom": 5.57, "band_gap_eV": 0.65, "gap_is_direct": false, "least_direct_gap_eV": 0.68, "density_g_per_cm3": 3.2, "volume_Å3_per_atom": 11.84, "magnetic_order": "ferromagnetic", "kind_of_order_is_decided_in_this_method": false, "net_moment_μB_per_formula_unit": 1.0, "dimensions_of_bonding": 3, "is_polar": true, "nearest_neighbours_Å": {"Si–N": 1.68, "Al–N": 1.83, "Ca–N": 2.25}, "neighbours": {"Ca1": "5 N at 2.34 to 2.56 Å [1 more N at 3.10 Å]", "Ca2": "5 N at 2.40 to 2.66 Å [distorted CaN₅ trigonal bipyramid; 2 more N at 3.11 to 3.18 Å]", "Ca3": "6 N at 2.31 to 2.93 Å [3 more N at 3.36 to 3.46 Å]", "Ca4": "7 N at 2.41 to 3.09 Å and 3 Si (1 at 3.07 and 2 at 3.09 Å) [3 more N at 3.49 to 3.54 Å]", "Ca5": "7 N at 2.25 to 2.87 Å", "Ca6": "7 N (5 at 2.52 to 2.58 and 2 at 3.08 to 3.16 Å), 5 Si at 3.07 to 3.20 Å and 1 Al at 3.10 Å [2 more N at 3.27 to 3.28 Å]", "Al1, Al2 and Al3": "4 N at 1.83 to 1.91 Å [AlN₄ tetrahedron, angles 104 to 116°]", "Si1, Si2, Si3, Si4, Si5, Si6 and Si7": "4 N at 1.68 to 1.83 Å [SiN₄ tetrahedron, angles 101 to 119°]", "Si8": "4 N (2 at 1.71, 1 at 1.73 and 1 at 1.78 Å) [SiN₄ tetrahedron, angles 103 to 113°]", "N1": "3 Si (1 at 1.78, 1 at 1.80 and 1 at 1.81 Å) and 1 Ca at 2.56 Å", "N2, N4, N12 and N14": "2 Si at 1.73 to 1.77 Å, 1 Al at 1.87 to 1.90 Å and 1 Ca at 2.33 to 2.44 Å", "N3": "1 Si at 1.71 Å and 3 Ca (1 at 2.31, 1 at 2.40 and 1 at 2.47 Å)", "N5": "2 Si at 1.75 Å (156° apart) and 4 Ca at 2.47 to 2.87 Å", "N6": "2 Si at 1.69 Å (128° apart) and 2 Ca at 2.34 and 2.64 Å", "N7": "3 Si (2 at 1.81 and 1 at 1.83 Å) and 1 Ca at 2.58 Å", "N8": "2 Si at 1.68 and 1.69 Å (131° apart) and 1 Ca at 2.25 Å", "N9": "1 Si at 1.72 Å, 1 Al at 1.84 Å (Si–N–Al 143°) and 4 Ca at 2.37 to 3.16 Å", "N10": "1 Si at 1.71 Å, 1 Al at 1.83 Å (Si–N–Al 152°) and 4 Ca (1 at 2.44, 1 at 2.56 and 2 at 2.93 Å)", "N11": "2 Si at 1.69 and 1.70 Å (135° apart) and 3 Ca (1 at 2.41, 1 at 2.74 and 1 at 3.08 Å)", "N13": "2 Si at 1.78 and 1.82 Å, 1 Al at 1.91 Å and 2 Ca at 2.51 and 3.09 Å", "N15 and N17": "1 Si at 1.71 to 1.72 Å, 2 Al at 1.86 to 1.89 Å and 1 Ca at 2.53 to 2.70 Å", "N16": "1 Si at 1.73 Å, 1 Al at 1.84 Å (Si–N–Al 132°) and 3 Ca (1 at 2.47, 1 at 2.52 and 1 at 2.53 Å)", "N18": "2 Si at 1.74 Å (149° apart) and 3 Ca (1 at 2.56, 1 at 2.57 and 1 at 2.70 Å)"}, "shortest_distances_of_other_pairs_Å": {"Ca–Si": 2.94, "Si–Si": 2.95, "Al–Si": 3.0, "Ca–Al": 3.01, "Al–Al": 3.09, "Ca–Ca": 3.2}, "lowest_mixture_of_other_formulas": [{"formula": "CaAlSiN3", "space_group": "P2_1", "share_of_atoms": 0.514, "formation_energy_eV_per_atom": -1.527, "structure_is_by_analogy": true}, {"formula": "Ca2Si5N8", "space_group": "Cc", "share_of_atoms": 0.286, "formation_energy_eV_per_atom": -1.41, "structure_is_from": "the Materials Project"}, {"formula": "CaSiN2", "space_group": "P2_12_12_1", "share_of_atoms": 0.191, "formation_energy_eV_per_atom": -1.449, "structure_is_from": "our own calculations"}, {"formula": "N2", "space_group": "Pa-3", "share_of_atoms": 0.009, "formation_energy_eV_per_atom": -0.016, "structure_is_from": "the Materials Project"}], "energy_above_that_mixture_meV_per_atom": 87}, "notes_on_the_results": {"notes": ["DFT reaches this structure both by itself and after a learned potential has taken the relaxation's first steps. No distortion of lower symmetry was looked for, except any that an order of spins or orbitals brings, so the crystal may be unstable against one.", "Another state ties with parallel spins, which are shown by convention.", "Through its 5 to 7 N, each Ca shares a face with 0 to 1 Ca, edges with 1 to 4 Ca, 0 to 2 Al and 1 to 4 Si, and corners with 3 to 8 Ca, 1 to 2 Al and 3 to 6 Si. Through its 4 N, Al1 shares edges with 2 Ca, and corners with 3 Ca, 1 Al (Al–N–Al 111°) and 6 Si. Through its 4 N, Al2 shares edges with 3 Ca, and corners with 2 Ca, 2 Al (Al–N–Al 111 to 112°) and 5 Si. Through its 4 N, Al3 shares an edge with 1 Ca, and corners with 4 Ca, 1 Al (Al–N–Al 112°) and 6 Si. Through its 4 N, each Si shares edges with 1 to 4 Ca, and corners with 1 to 5 Ca, 1 to 3 Al and 3 to 5 Si (Si–N–Si 114 to 156°).", "The CaSiN₂ in the mixture lies 14 meV per atom below a measured form, which is in space group Pbca (COD 4311197).", "The magnetic order is undecided, since the lowest states are too close to rank with confidence. The spins lie 7.5 Å or more apart and hardly couple, so they would be paramagnetic at all but the lowest temperatures.", "The gap depends on the order: in r²SCAN and on the same k-points, another state, with opposed spins and no net moment, has a gap that is 0.08 eV wider.", "The band gap is indirect, from a point near k = (0.36, 0.32, 0.53) to the zone-boundary point k = (0, 0, 0.5). Both edges of the gap belong to the minority spin. The least direct gap within one spin lies at a point near k = (0.24, 0.23, 0.5). Here k is in the reciprocal axes of the conventional cell."]}, "run_times": {"relaxation_and_ground_state": ["The learned potential PET-MAD, first guess at the structure, which DFT may not use (35 atoms): 32 s on 4 vCPUs (AMD EPYC).", "r²SCAN single point, 20 runs: from 7 s (35 atoms, 36 k-points, light settings) to 1.9 min (70 atoms, 54 k-points, spin-polarised) on 16 vCPUs (AMD EPYC), summing to 9.8 min.", "r²SCAN relaxation, 4 runs (35 atoms): from 32 s (3×3×3 k-mesh, spin-polarised, 6 steps) to 3.0 min (108 k-points, spin-polarised, 10 steps) on 16 vCPUs (AMD EPYC), summing to 4.9 min.", "r²SCAN single point with band energies, 3 runs (35 atoms, 108 k-points, spin-polarised): from 68 s (bands at 30 k-points) to 3.0 min (bands at 196 k-points) on 16 vCPUs (AMD EPYC), summing to 5.5 min.", "Together these used 5.4 vCPU-hours."]}}